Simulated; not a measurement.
{"material": "amorphous B₄₆Al₂₈Si₂₆ oxynitride with 50% N", "family": "silicate glasses and oxynitrides", "design": {"base": "B", "second": "Al", "second_percent": 28, "third": "Si", "third_percent": 26, "fourth": null, "fourth_percent": 0, "nitrogen": 50}, "nominal_atomic_percent": {"Al": 12.15, "B": 19.97, "N": 28.3, "O": 28.3, "Si": 11.28}, "method": "One cell of this glass, which learned potentials quenched from the melt and DFT then relaxed. One cell's values scatter about the glass's. Springs kept the hot anions from pairing. So fast a quench leaves more disorder than a real glass has, and the composition may really crystallise or unmix. VASP then calculated the cells in r²SCAN+rVV10 at one k-point, without spin. A cell counts as relaxed if no force is over 0.15 eV/Å. A learned potential proposes how the ions follow a strain or a field, and directions in which it slides are pinned. That can leave one cell's modulus a fifth too high. The moduli are Voigt's averages, an upper bound. Neighbours are counted within 1.32 times the cation's usual distance to its three nearest anions, and their means are over the cations. The mean bond length averages each kind of bond's median. The formation energy is from the elements' crystals and molecules, whose runs had their own cutoff and k-meshes, with no correction. The electrons' responses are plain r²SCAN's. The spectrum is of independent electrons on a finer mesh, with the empty bands raised by HSE06's shift. Tauc's line is fitted where α is 30,000 to 200,000 per cm, and no gap is given where it ends well below the cells' lowest transitions. The index is at 633 nm, from ε∞ in a finite field, with that spectrum's dispersion.", "check_against_measurements": {"summary": "Against measurements on dense films and bulk glasses of oxides and oxynitrides, this method's mean error, and its root-mean-square error in a change, were: density 1% low and 5% (45 cases); Young's modulus 18% low and 21% (29 cases); index 1% high and 3% (34 cases); dielectric constant κ 3% low and 37% (76 cases); Tauc gap 13% low and 23% (31 cases, and 1 with no value). Over amorphous materials of all sorts, they were 1% high and 2% for 50 bond lengths, and 1% high and 13% for 53 coordination numbers. No formation energy or thermal conductivity was compared.", "properties": {"density": {"bar": "met", "least_change_taken_as_resolved": "12%"}, "Young's modulus": {"bar": "missed, with an error in a change of 21% (23% among films), against a bar of 11% and 64% for predicting no change", "least_change_taken_as_resolved": "26%"}, "refractive index": {"bar": "missed, with an error in a change of 4.1% among films, against a bar of 3.5% and 19% for predicting no change", "least_change_taken_as_resolved": "7%"}, "dielectric constant κ": {"bar": "missed, with an error in a change of 37% (45% among films), against a bar of 15% and 90% for predicting no change", "least_change_taken_as_resolved": "57%"}, "Tauc gap": {"bar": "missed, with an error in a change of 23%, against a bar of 9% and 39% for predicting no change", "least_change_taken_as_resolved": "26%"}, "mean bond length": {"bar": "missed, with an error in a change of 2.7% among films, against a bar of 2% and 22% for predicting no change", "least_change_taken_as_resolved": "4%"}, "mean coordination number": {"bar": "missed, with an error in a change of 13% (15% among films), against a bar of 10% and 69% for predicting no change", "least_change_taken_as_resolved": "17%"}}}, "caution": "Some of these results are doubtful; see the notes after them.", "atoms_in_the_cell": {"Al": 12, "B": 20, "N": 28, "O": 28, "Si": 11}, "density_g_per_cm3": 2.461, "youngs_modulus_gpa": 115.426, "mean_coordination": 3.465, "mean_bond_length_angstrom": 1.64, "formation_energy_ev_per_atom": -1.871, "static_dielectric_constant": 6.232, "refractive_index": 1.747, "tauc_gap_ev": 5.01, "bulk_modulus_gpa": 95.912, "shear_modulus_gpa": 44.414, "electronic_dielectric_constant": 2.983, "hse06_gap_between_levels_at_gamma_ev": 4.653, "failures": [], "structure_from_the_learned_potential": {"cubic_cell_side_angstrom": 10.46, "positions_angstrom": {"Al": [[5.927, 9.854, 0.022], [2.002, 5.252, 4.991], [5.935, 4.229, 10.1], [7.158, 9.438, 7.524], [9.705, 7.551, 0.868], [9.303, 4.495, 0.779], [1.268, 5.018, 10.3], [9.043, 10.325, 9.803], [6.751, 6.876, 0.488], [9.074, 2.434, 3.586], [9.707, 7.976, 4.425], [7.602, 6.121, 6.288]], "B": [[0.95, 7.42, 6.784], [8.024, 7.366, 8.801], [8.689, 1.167, 6.158], [2.542, 5.33, 2.185], [5.487, 4.422, 7.418], [1.162, 9.169, 8.727], [0.426, 4.543, 3.311], [3.534, 9.275, 9.333], [2.046, 0.575, 5.715], [1.853, 8.678, 1.238], [3.872, 2.84, 8.54], [1.018, 2.462, 4.442], [6.508, 3.532, 3.591], [4.993, 4.764, 5.17], [10.326, 2.399, 9.674], [2.209, 2.909, 1.211], [7.931, 2.471, 10.347], [1.429, 2.74, 7.891], [4.781, 7.264, 9.935], [2.478, 7.064, 8.76]], "N": [[2.826, 2.922, 7.552], [0.535, 3.941, 4.722], [1.528, 5.484, 3.191], [3.792, 6.162, 2.161], [7.568, 7.547, 7.557], [8.224, 1.074, 2.636], [10.25, 9.632, 8.58], [8.294, 7.242, 10.103], [3.597, 4.434, 5.367], [7.75, 3.896, 10.456], [7.435, 8.883, 3.028], [8.545, 10.359, 6.595], [5.114, 3.685, 8.478], [1.485, 7.881, 8.075], [8.953, 2.345, 5.653], [2.968, 8.975, 1.814], [2.152, 1.925, 5.128], [10.352, 8.154, 6.112], [5.914, 5.109, 6.34], [2.309, 4.269, 1.196], [2.024, 1.62, 1.042], [6.747, 6.171, 2.144], [2.248, 9.932, 9.337], [9.097, 1.721, 9.952], [1.046, 1.914, 8.975], [5.57, 4.618, 3.882], [3.666, 7.781, 9.231], [5.367, 8.085, 0.593]], "O": [[5.582, 6.091, 9.789], [5.183, 4.154, 1.169], [9.924, 4.052, 2.455], [3.72, 1.987, 9.564], [9.269, 7.139, 2.65], [10.351, 5.914, 0.545], [7.33, 9.867, 9.307], [4.963, 8.237, 3.322], [4.73, 1.956, 5.959], [3.201, 10.296, 5.892], [5.509, 0.082, 4.39], [9.08, 9.487, 0.986], [8.929, 5.015, 6.456], [9.934, 9.49, 3.597], [5.668, 9.991, 6.881], [0.845, 0.19, 6.23], [0.799, 8.306, 0.65], [0.431, 3.468, 7.279], [0.245, 1.777, 3.623], [6.791, 1.682, 0.339], [7.808, 3.666, 3.755], [4.598, 10.071, 9.474], [8.018, 6.97, 4.735], [2.24, 5.78, 9.121], [1.529, 6.364, 6.176], [0.011, 3.709, 10.108], [5.797, 0.032, 1.81], [5.935, 2.437, 2.945]], "Si": [[3.35, 2.86, 5.929], [5.258, 5.241, 2.339], [8.777, 9.933, 2.568], [4.775, 0.32, 5.827], [5.9, 9.53, 3.237], [4.14, 7.83, 1.968], [7.665, 7.162, 3.127], [6.723, 1.447, 1.971], [9.837, 3.757, 6.097], [2.291, 1.154, 9.902], [10.138, 9.679, 6.875]]}}, "structure_relaxed_by_dft": {"cubic_cell_side_angstrom": 10.445, "positions_angstrom": {"Al": [[5.927, 9.869, 0.011], [1.986, 5.261, 4.996], [5.92, 4.231, 10.074], [7.151, 9.426, 7.516], [9.714, 7.535, 0.869], [9.284, 4.476, 0.776], [1.264, 4.984, 10.289], [9.039, 10.3, 9.787], [6.745, 6.883, 0.495], [9.044, 2.443, 3.581], [9.707, 7.969, 4.413], [7.596, 6.118, 6.288]], "B": [[0.925, 7.404, 6.796], [8.025, 7.352, 8.793], [8.672, 1.172, 6.149], [2.521, 5.332, 2.195], [5.473, 4.429, 7.399], [1.157, 9.149, 8.737], [0.406, 4.552, 3.31], [3.536, 9.258, 9.305], [2.051, 0.581, 5.695], [1.856, 8.694, 1.239], [3.883, 2.814, 8.529], [1.011, 2.46, 4.431], [6.474, 3.524, 3.584], [4.978, 4.78, 5.164], [10.314, 2.38, 9.652], [2.202, 2.884, 1.242], [7.917, 2.457, 10.312], [1.447, 2.713, 7.888], [4.775, 7.256, 9.908], [2.468, 7.044, 8.748]], "N": [[2.842, 2.875, 7.536], [0.532, 3.943, 4.719], [1.502, 5.503, 3.189], [3.766, 6.171, 2.152], [7.547, 7.54, 7.554], [8.202, 1.078, 2.624], [10.242, 9.63, 8.566], [8.297, 7.23, 10.096], [3.583, 4.455, 5.386], [7.731, 3.879, 10.427], [7.435, 8.868, 3.006], [8.531, 10.348, 6.581], [5.111, 3.674, 8.454], [1.466, 7.86, 8.083], [8.954, 2.349, 5.648], [2.96, 8.991, 1.837], [2.151, 1.928, 5.103], [10.331, 8.144, 6.105], [5.911, 5.12, 6.323], [2.299, 4.247, 1.221], [2.007, 1.6, 1.059], [6.736, 6.161, 2.146], [2.252, 9.909, 9.345], [9.08, 1.706, 9.917], [1.055, 1.895, 8.971], [5.518, 4.594, 3.864], [3.663, 7.763, 9.2], [5.346, 8.081, 0.588]], "O": [[5.598, 6.09, 9.76], [5.162, 4.158, 1.151], [9.882, 4.044, 2.463], [3.722, 1.985, 9.576], [9.276, 7.14, 2.656], [10.341, 5.892, 0.547], [7.332, 9.846, 9.296], [4.964, 8.221, 3.319], [4.743, 1.979, 5.92], [3.214, 10.296, 5.883], [5.518, 0.086, 4.377], [9.101, 9.475, 0.984], [8.925, 5.013, 6.461], [9.925, 9.494, 3.602], [5.672, 10.002, 6.872], [0.851, 0.19, 6.206], [0.825, 8.273, 0.639], [0.45, 3.457, 7.281], [0.236, 1.787, 3.606], [6.766, 1.654, 0.316], [7.772, 3.652, 3.773], [4.609, 10.051, 9.429], [8.004, 6.953, 4.732], [2.243, 5.757, 9.124], [1.5, 6.341, 6.192], [0.012, 3.688, 10.101], [5.788, 0.02, 1.801], [5.908, 2.433, 2.917]], "Si": [[3.346, 2.864, 5.907], [5.231, 5.241, 2.326], [8.778, 9.929, 2.56], [4.785, 0.34, 5.811], [5.903, 9.514, 3.23], [4.125, 7.838, 1.966], [7.661, 7.148, 3.125], [6.7, 1.442, 1.954], [9.839, 3.755, 6.108], [2.297, 1.14, 9.91], [10.129, 9.674, 6.857]]}}, "notes_on_the_results": {"known_limit": "Over the 6 cells of amorphous B₄₆Al₂₈Si₂₆ oxynitride with 50% N, 13 of the 119 B atoms have only two neighbours. The learned potential's fast quench often leaves such atoms, so boron's coordination here, and the properties that depend on it, needn't be a real glass's."}, "run_times": ["melt and quench on the learned potential PET-MAD-S 1.6 (with VASP's single points, to correct its pressure), 6 runs (97 to 99 atoms): 4,022 to 7,619 s each on 4 vCPUs (AMD EPYC, Intel Xeon).", "r²SCAN+rVV10 relaxation in VASP, 6 runs (97 to 99 atoms): 150 to 944 s each on 16 vCPUs (AMD EPYC, Intel Xeon).", "r²SCAN response to a field in VASP, 4 runs (99 atoms): 555 to 1,281 s each on 16 vCPUs (AMD EPYC, Intel Xeon).", "r²SCAN+rVV10 force constants in VASP, 4 runs (99 atoms): 331 to 823 s each on 16 vCPUs (AMD EPYC).", "r²SCAN+rVV10 elastic constants in VASP, 6 runs (97 to 99 atoms): 567 to 1,296 s each on 16 vCPUs (AMD EPYC, Intel Xeon).", "HSE06 levels in VASP, 4 runs (99 atoms): 77 to 113 s each on 16 vCPUs (AMD EPYC, Intel Xeon).", "r²SCAN optical spectrum in VASP, 4 runs (99 atoms): 344 to 536 s each on 16 vCPUs (AMD EPYC, Intel Xeon)."]}